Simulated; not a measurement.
{"formula": "Na3PuCl8", "space_group": "P2", "property": "refractive index and optical absorption", "method": {"name": "r²SCAN+rVV10 by independent particles, moved to HSE06's gap, without excitons, local fields, phonons or spin–orbit coupling", "program": "dft", "known_error": "We have no test on magnets, and in our tests on 54 other crystals with direct gaps over 1.2 eV, it missed the refractive index measured below the gap by 3% on average."}, "notes": ["Spin–orbit coupling, which is left out, splits a partly filled f shell, and may change the gap and this spectrum markedly.", "The onsets share the error of HSE06's gap. We have no test on such magnets, and in our tests on four magnetic dioxides of actinides HSE06 missed the measured gap by 0.3 eV on average.", "The remaining notes are on the crystal's structure and ground state.", "A partly filled 5f shell has several states in r²SCAN, and a calculation can end in one that is up to 0.1 eV per atom above the lowest, with another gap and another ranking of the magnetic orders. An order of the 5f electrons can distort a crystal far more here than it really does: in our tests it strained a cubic one by 3.5%.", "r²SCAN puts the filled 5f levels of plutonium too high and the empty ones too low, so the real gap may be much wider than r²SCAN's, as it was by 1.5 to 2 eV in our tests of three dioxides.", "r²SCAN+rVV10 can choose the wrong magnetic order, or give one to a crystal that really has none."], "caution": "Some of these results are doubtful; see the notes after them.", "structure": {"cell": {"a": 6.683, "b": 8.27, "c": 6.815, "beta": 116.67}, "sites": [["Na", "1a", 0, 0, 0], ["Na", "1b", 0, 0.2474, 0.5], ["Na", "1c", 0.5, 0.7452, 0], ["Pu", "1a", 0, 0.4971, 0], ["Cl", "2e", 0.2269, 0.4996, 0.7735], ["Cl", "2e", 0.2372, 0.2644, 0.2582], ["Cl", "2e", 0.2523, 0.7322, 0.2392], ["Cl", "2e", 0.3046, 0.0295, 0.8195]], "relaxed_in": "r²SCAN+rVV10", "starting_structure": "a calculated one from the Alexandria database"}, "values": {"refractive_index_at_long_wavelengths": 1.71, "electronic_permittivity": 2.94, "refractive_index_at_589_nm": 1.77, "refractive_index_at_589_nm_by_polarisation": {"at 27° from c": 1.71, "along b": 1.73, "at 54° from a": 1.88}, "birefringence_at_long_wavelengths": 0.117, "birefringence_at_589_nm": 0.168, "abbe_number": null, "onset_of_direct_absorption_at_1_per_μm_eV": 2.62, "onset_above_band_gap_eV": 0.18, "onset_of_direct_absorption_at_10_per_μm_eV": 2.99, "direct_absorption_at_589_nm_per_μm": 0, "efficiency_of_an_ideal_solar_cell_0.5_μm_thick_by_direct_absorption_percent": 7.1}, "ground_state": {"method": "r²SCAN+rVV10", "program": "dft", "energy_above_hull_meV_per_atom": 97, "magnetic_order": "antiferromagnetic"}, "notes_on_the_results": {"notes": ["Every transition is moved up by 1.51 eV, which makes the least direct gap 2.46 eV, as in HSE06. The band gap in HSE06 is 2.44 eV, and without phonons nothing is absorbed between the two.", "The transition across r²SCAN+rVV10's least direct gap is forbidden or nearly so: its Kane energy 2|p|²/m is under 0.01 eV. No transition at that point up to 3.0 eV higher has a mean Kane energy of 1 eV.", "Some polarisation reaches 1 per μm at 2.59 eV, and each has done so by 3.18 eV. But they don't all reach it at once until 3.39 eV.", "Up to 9 eV, the mean ε₂, smoothed by 0.1 eV, has 5 peaks, of which the lowest in energy and the most prominent are 0.78 at 3.0 eV, 2.0 at 5.0 eV, 1.6 at 5.8 eV and 2.1 at 7.2 eV.", "The mean index rises by 0.0629 from 656 to 486 nm, for an Abbe number of 12.3, which doesn't count, since the crystal absorbs at or near those wavelengths.", "Sunlight (AM1.5G) offers 6.9 mA/cm² above the band gap of 2.44 eV, of which a film 500 nm thick on a mirror, with no reflection at its front, absorbs 3.6. With only the radiative loss of a perfect absorber with that gap, a film's efficiency would be 7.1%. That is as uncertain as the absorption near the edge.", "The shift exceeds the gap that it corrects, so the strength of the absorption near the edge is uncertain. Where that absorption is strong, the index is uncertain too, even at long wavelengths. In a magnet one shift for all transitions is crude, and those within an ion's own shell, which colour many such crystals, are missing. With Pu, spin–orbit coupling could lower the edge by anything from almost nothing to about 1.2 eV, and no value from this spectrum is corrected for that. If p, d or f levels of Pu form a band edge, spin–orbit coupling mixes them, which can brighten a weak or forbidden transition, though not one that parity forbids, and can shrink the spread between polarisations. r²SCAN+rVV10 misplaces the f levels of Pu, so the transitions from or to them are unreliable.", "The remaining notes are on the crystal's structure and ground state.", "The crystal's relaxation began in space group C222 with 12 atoms in the primitive cell, and didn't keep that symmetry.", "The ground state's moments on plutonium are the spins alone, without the orbital moments that spin–orbit coupling brings. The real moments on plutonium, and their order, may be quite different, or they may vanish.", "A further run with spin–orbit coupling ended with markedly other moments than the ground state's, which may or may not be the coupling's doing."]}, "run_times": {"this_property": ["HSE06 single point with band energies, 2 runs (24 atoms, 12 k-points, bands at 4 k-points, spin-polarised): 7.3 to 13 min each on 32 vCPUs.", "PBEsol+U single point, 2 runs (24 atoms, 4 k-points, spin-polarised): 12 to 18 s each on 4 vCPUs (AMD EPYC).", "PBEsol+U search for the lowest filling of the orbitals (24 atoms, 4 k-points, spin-polarised, light settings): 39 s on 4 vCPUs (AMD EPYC).", "r²SCAN+rVV10 single point with independent-particle optics, 2 runs (24 atoms, 144 k-points, spin-polarised): 5.0 min (1 k-point for the optics, 61 empty bands) and 39 min (143 empty bands, k·p interpolation between the k-points) on 16 vCPUs (Intel Xeon).", "Together these used 23 vCPU-hours."]}}